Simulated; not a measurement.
{"formula": "TiPd2Al3", "space_group": "P4/mmm", "property": "plasma frequency and Fermi velocity", "method": {"name": "r²SCAN", "program": "The DFT code and BoltzTraP2 26.3.1", "known_error": "In our tests on 28 metals, its plasma frequencies missed the measured ones by 13% in the median and were mostly too high, most of all in the magnets Fe and FeSn, at 1.7 and 2.6 times the measured."}, "notes": ["BoltzTraP2 interpolated the bands from 225 irreducible k-points. The sums over the Fermi surface are at 300 K, without spin–orbit coupling. The plasma frequency is Drude's, unscreened. All electrons are taken to have one mean free path λ, which isn't calculated. Correlations that make electrons heavier are left out."], "structure": {"cell": {"a": 2.989, "c": 9.983}, "sites": [["Ti", "1a", 0, 0, 0], ["Pd", "2g", 0, 0, 0.3444], ["Al", "1d", 0.5, 0.5, 0.5], ["Al", "2h", 0.5, 0.5, 0.1862]], "relaxed_in": "r²SCAN", "starting_structure": "a calculated one from the Alexandria database"}, "values": {"plasma_frequency_eV": 4.42, "rms_fermi_velocity_1e5_m_per_s": 5.3, "resistivity_times_mean_free_path_1e-16_ohm_m2": 14.1, "lowest_plasma_frequency_eV": 4.22, "highest_plasma_frequency_eV": 4.52, "resistivity_times_mean_free_path_along_best_axis_1e-16_ohm_m2": 13.2, "resistivity_times_mean_free_path_along_worst_axis_1e-16_ohm_m2": 16.4}, "ground_state": {"method": "r²SCAN", "program": "dft", "energy_above_hull_meV_per_atom": 29, "magnetic_order": "none"}, "notes_on_the_results": {"notes": ["The plasma frequency is 4.52 eV in the ab plane and 4.22 along c, with a root mean square of 4.42. On their own k-mesh, these sums have 0.40 states per eV and atom at the Fermi level.", "The resistivity times λ is 13.2 × 10⁻¹⁶ Ω m² in the ab plane and 16.4 along c, with a harmonic mean of 14.1."]}, "run_times": {"this_property": ["r²SCAN single point with band energies, 3 runs (6 atoms, 486 k-points): from 9 s (bands at 90 k-points) to 25 s (bands at 320 k-points) on 4 vCPUs (AMD EPYC), summing to 53 s.", "BoltzTraP2, band interpolation and Boltzmann transport, 2 runs (6 atoms, 4 bands): 6 s (90 irreducible k-points) and 6 s (225 irreducible k-points) on 4 vCPUs (AMD EPYC).", "Together these used 4.3 vCPU-minutes."]}}